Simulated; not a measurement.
{"material": "amorphous Mg₀.₆Zr₀.₄O₁.₄ on Ge₇Sn", "family": "amorphous insulators on silicon, germanium and other cubic channels", "design": {"channel": "Ge7Sn", "host": "Mg", "guest": "Zr", "share": 0.4, "nitrogen": 0}, "what": "one periodic stack of amorphous Mg₀.₆Zr₀.₄O₁.₄ and Ge₇Sn(001), with two interfaces", "formula": "Mg36Sn12Zr24Ge76O100", "method": "A stack is periodic, with two abrupt interfaces on Ge₇Sn(001), and has no native oxide, interlayer, hydrogen or fixed charge. The insulator has just enough extra anions to take the electrons of the faces' cut bonds. The channel is an unstrained, ordered cell of eight atoms, and not a random alloy. The insulator was melted and quenched between the faces by the learned potential PET-MAD, with every mass set to 25 u, under restraints that keep the channel whole, its back bonds free of anions, the anions apart and the film unpolarised. Then r²SCAN relaxed it for up to about eight steps at one k-point, with the channel's inner planes held, and lined up the two sides by the potentials at their atoms. The insulator's edges are medians over 6 cells of the glass alone, which PET-MAD quenched and r²SCAN relaxed. They are from PBE0 with 1/ε∞ of exact exchange, in one snapshot of PET-MAD's zero-point and 300 K vibrations. The channel's edges are HSE06's at r²SCAN's lattice, with the valence edge raised as spin–orbit coupling raises r²SCAN's. The code is our DFT code, but for the channel's lattice and spin–orbit shift and the glass's ε∞, which are VASP's.", "check_against_measurements": {"summary": "This method failed its check, against internal photoemission from one group on 12 channels and photoemission from seven groups on silicon. Between channels, a change in the insulator's conduction edge over the channel's valence edge was 0.68 eV off (root mean square), where 0.5 was allowed and predicting no change gives 0.70. A change of insulator was 0.69 eV off for electrons, against 0.64, and 0.87 for holes, against 0.92. Without silica, both were about twice as far off as predicting no change. Against internal photoemission, the conduction edges of insulators other than silica lay 0.5 eV too low on silicon, on average, and 0.5 eV too high on germanium. Barriers for holes were 0.7 eV too high on average, and Al₂O₃'s and HfO₂'s on silicon 0.9 to 2.3 eV too high. Nine of the alloy channels weren't compared, SiGe among them. The channel's gap, which the barrier for electrons subtracts, is unchecked, as are the density, the permittivity and the bonds.", "properties": {}}, "caveats": ["The potential feels no long-range field, and it sets where the ions near the interface end up, and so the interface's dipole. Melting eight pairs again in r²SCAN moved their mean barriers by up to 0.7 eV, and the standard errors leave that out.", "A stack has a gap if r²SCAN gives it over 0.3 eV at its one k-point. The others are averaged in, and the mean is unsound if they are the majority.", "By our own rule, a cell is partly crystallised if its cations' strongest Bragg peak is over half a perfect crystal's. Glassy ones have 0.15 to 0.4 of it, and some lie between.", "The hybrid's gaps of these glasses can miss those of real films by about 2 eV either way. Silica's is 9.9 eV against a measured 8.9 (Afanas'ev and Stesmans, 2000)."], "caution": "Some of these results are doubtful; see the notes after them.", "this_stack": {"electron_barrier_ev": 2.78, "hole_barrier_ev": 3.219, "r2scan_gap_at_one_k_point_ev": 0.63}, "mean_of_all_stacks": {"electron_barrier_ev": 2.922, "hole_barrier_ev": 3.078, "percent_with_a_gap": 100.0}, "partly_crystallised": false, "strongest_bragg_peak_of_the_cations": 0.236, "mean_atom_of_the_channel_faces": {"bonds_to_insulator_anions": 2.125, "bonds_to_insulator_cations": 0.25, "bonds_along_the_face": 0.0, "share_with_under_four_bonds": 0.0}, "largest_force_left_ev_angstrom": 0.098, "quench_ps": 13.8, "structure_from_learned_potential": {"lattice_angstrom": [[11.592, 0.0, 0.0], [0.0, 11.592, 0.0], [0.0, 0.0, 32.139]], "sites_fractional": [["Ge", 0.0229, 0.0249, 0.4468], ["Ge", 0.2369, 0.2393, 0.4549], ["Ge", 0.9868, 0.4539, 0.4582], ["Ge", 0.2371, 0.7905, 0.4589], ["Ge", 0.4749, 0.9558, 0.4583], ["Ge", 0.7526, 0.2678, 0.4546], ["Ge", 0.5393, 0.5334, 0.4527], ["Ge", 0.7485, 0.7416, 0.4564], ["Ge", 0.1215, 0.3654, 0.4072], ["Sn", 0.3873, 0.1224, 0.4114], ["Ge", 0.1316, 0.8885, 0.4032], ["Sn", 0.3613, 0.632, 0.4155], ["Ge", 0.6317, 0.3872, 0.4068], ["Sn", 0.8613, 0.1258, 0.4054], ["Ge", 0.6174, 0.8586, 0.4097], ["Sn", 0.889, 0.6189, 0.4113], ["Ge", 0.9999, 0.2499, 0.36], ["Ge", 0.256, 0.0064, 0.3598], ["Ge", 0.0075, 0.7555, 0.3624], ["Ge", 0.2441, 0.4961, 0.3642], ["Ge", 0.5082, 0.2584, 0.363], ["Ge", 0.7354, 0.9872, 0.3623], ["Ge", 0.4946, 0.7455, 0.3624], ["Ge", 0.7552, 0.5021, 0.3608], ["Ge", 0.125, 0.125, 0.3171], ["Ge", 0.375, 0.375, 0.3171], ["Ge", 0.125, 0.625, 0.3171], ["Ge", 0.375, 0.875, 0.3171], ["Ge", 0.625, 0.125, 0.3171], ["Ge", 0.875, 0.375, 0.3171], ["Ge", 0.625, 0.625, 0.3171], ["Ge", 0.875, 0.875, 0.3171], ["Ge", 0.0041, 0.9959, 0.2735], ["Ge", 0.2459, 0.2541, 0.2735], ["Ge", 0.0041, 0.4959, 0.2735], ["Ge", 0.2459, 0.7541, 0.2735], ["Ge", 0.5041, 0.9959, 0.2735], ["Ge", 0.7459, 0.2541, 0.2735], ["Ge", 0.5041, 0.4959, 0.2735], ["Ge", 0.7459, 0.7541, 0.2735], ["Ge", 0.125, 0.375, 0.2269], ["Sn", 0.375, 0.125, 0.2269], ["Ge", 0.125, 0.875, 0.2269], ["Sn", 0.375, 0.625, 0.2269], ["Ge", 0.625, 0.375, 0.2269], ["Sn", 0.875, 0.125, 0.2269], ["Ge", 0.625, 0.875, 0.2269], ["Sn", 0.875, 0.625, 0.2269], ["Ge", 0.0041, 0.2541, 0.1803], ["Ge", 0.2459, 0.9959, 0.1803], ["Ge", 0.0041, 0.7541, 0.1803], ["Ge", 0.2459, 0.4959, 0.1803], ["Ge", 0.5041, 0.2541, 0.1803], ["Ge", 0.7459, 0.9959, 0.1803], ["Ge", 0.5041, 0.7541, 0.1803], ["Ge", 0.7459, 0.4959, 0.1803], ["Ge", 0.125, 0.125, 0.1367], ["Ge", 0.375, 0.375, 0.1367], ["Ge", 0.125, 0.625, 0.1367], ["Ge", 0.375, 0.875, 0.1367], ["Ge", 0.625, 0.125, 0.1367], ["Ge", 0.875, 0.375, 0.1367], ["Ge", 0.625, 0.625, 0.1367], ["Ge", 0.875, 0.875, 0.1367], ["Ge", 0.0001, 0.0033, 0.094], ["Ge", 0.2502, 0.2512, 0.09], ["Ge", 0.0073, 0.4972, 0.093], ["Ge", 0.242, 0.7586, 0.0919], ["Ge", 0.5045, 0.0003, 0.0912], ["Ge", 0.7398, 0.2568, 0.0888], ["Ge", 0.4997, 0.5018, 0.0901], ["Ge", 0.7493, 0.7523, 0.0945], ["Ge", 0.1352, 0.3853, 0.0458], ["Sn", 0.3688, 0.116, 0.0374], ["Ge", 0.1474, 0.9138, 0.0501], ["Sn", 0.3779, 0.6407, 0.042], ["Ge", 0.61, 0.377, 0.0401], ["Sn", 0.8828, 0.1351, 0.0426], ["Ge", 0.6415, 0.8845, 0.0501], ["Sn", 0.8838, 0.6326, 0.0473], ["Ge", 0.0102, 0.2786, 0.9969], ["Ge", 0.2285, 0.0566, 0.9733], ["Ge", 0.0078, 0.7964, 0.0117], ["Ge", 0.2662, 0.4938, 0.9922], ["Ge", 0.471, 0.2698, 0.9823], ["Ge", 0.7781, 0.9759, 0.9975], ["Ge", 0.508, 0.7947, 0.0025], ["Ge", 0.7656, 0.4859, 0.002], ["O", 0.6476, 0.0706, 0.8758], ["Mg", 0.9527, 0.3655, 0.7581], ["O", 0.0231, 0.3543, 0.8172], ["O", 0.7063, 0.1128, 0.7625], ["O", 0.6452, 0.635, 0.4766], ["Zr", 0.856, 0.5353, 0.5977], ["O", 0.4246, 0.787, 0.5764], ["Zr", 0.7661, 0.8376, 0.603], ["Mg", 0.1385, 0.6235, 0.5337], ["Zr", 0.5682, 0.7798, 0.7076], ["O", 0.5461, 0.1988, 0.9396], ["O", 0.4571, 0.9094, 0.9728], ["Mg", 0.3717, 0.1947, 0.7853], ["O", 0.272, 0.5248, 0.5531], ["O", 0.1689, 0.0082, 0.8123], ["O", 0.7318, 0.8991, 0.8159], ["Mg", 0.6541, 0.2657, 0.7732], ["O", 0.7593, 0.5278, 0.9479], ["Mg", 0.3981, 0.0541, 0.712], ["Mg", 0.6026, 0.9951, 0.7852], ["Mg", 0.4479, 0.8389, 0.634], ["Mg", 0.4746, 0.3472, 0.6985], ["O", 0.8967, 0.4816, 0.8748], ["Mg", 0.3328, 0.1967, 0.5606], ["O", 0.4499, 0.3651, 0.8816], ["O", 0.6042, 0.704, 0.9735], ["O", 0.9993, 0.6132, 0.571], ["O", 0.4273, 0.0201, 0.775], ["Zr", 0.5933, 0.106, 0.5467], ["O", 0.2312, 0.8585, 0.8634], ["Mg", 0.0676, 0.7101, 0.768], ["Mg", 0.7333, 0.3478, 0.6832], ["O", 0.2329, 0.5643, 0.9437], ["O", 0.2225, 0.2866, 0.7818], ["Mg", 0.0489, 0.9736, 0.6076], ["O", 0.8715, 0.2466, 0.9093], ["O", 0.1274, 0.7576, 0.4955], ["O", 0.7541, 0.442, 0.556], ["O", 0.7168, 0.4758, 0.6377], ["O", 0.4727, 0.9153, 0.6893], ["O", 0.9123, 0.1505, 0.8323], ["Zr", 0.7186, 0.5173, 0.7595], ["Zr", 0.9334, 0.6361, 0.8477], ["O", 0.3065, 0.9382, 0.6271], ["Mg", 0.7118, 0.1906, 0.9167], ["O", 0.3374, 0.7063, 0.6561], ["Mg", 0.0643, 0.1103, 0.5266], ["Zr", 0.8137, 0.7962, 0.7676], ["Mg", 0.0845, 0.1872, 0.8065], ["O", 0.1184, 0.616, 0.6698], ["O", 0.4913, 0.2736, 0.5613], ["O", 0.9537, 0.405, 0.6203], ["Zr", 0.6168, 0.3556, 0.5987], ["O", 0.9821, 0.985, 0.4972], ["O", 0.9352, 0.8546, 0.583], ["O", 0.5236, 0.5144, 0.5848], ["O", 0.7193, 0.011, 0.9478], ["O", 0.6877, 0.9809, 0.5807], ["O", 0.8885, 0.8705, 0.9818], ["O", 0.5725, 0.3008, 0.6529], ["Mg", 0.9675, 0.1665, 0.6922], ["Zr", 0.2132, 0.3277, 0.7175], ["Mg", 0.8947, 0.4131, 0.9314], ["O", 0.8829, 0.9501, 0.739], ["O", 0.1907, 0.75, 0.5798], ["O", 0.8106, 0.6287, 0.8024], ["Zr", 0.7446, 0.9225, 0.8756], ["Mg", 0.9691, 0.8311, 0.5206], ["O", 0.7857, 0.3684, 0.7923], ["Mg", 0.8287, 0.2927, 0.5391], ["O", 0.974, 0.1129, 0.6288], ["O", 0.346, 0.3752, 0.9617], ["O", 0.2764, 0.2847, 0.506], ["Mg", 0.8703, 0.0893, 0.7773], ["O", 0.3476, 0.8842, 0.4848], ["O", 0.0736, 0.4828, 0.5015], ["O", 0.7258, 0.671, 0.5795], ["O", 0.3006, 0.1453, 0.9308], ["O", 0.926, 0.9478, 0.8874], ["Mg", 0.4148, 0.4345, 0.5441], ["O", 0.11, 0.2555, 0.6751], ["Zr", 0.2867, 0.909, 0.7778], ["Zr", 0.2629, 0.0342, 0.8758], ["O", 0.2078, 0.2874, 0.5864], ["Mg", 0.7966, 0.1022, 0.6249], ["O", 0.6838, 0.3078, 0.8688], ["O", 0.0729, 0.8653, 0.6549], ["O", 0.3753, 0.2227, 0.7216], ["O", 0.6073, 0.7618, 0.6463], ["O", 0.5237, 0.2409, 0.8088], ["O", 0.4158, 0.7892, 0.808], ["O", 0.8686, 0.3719, 0.9909], ["Mg", 0.4365, 0.8224, 0.8696], ["Zr", 0.3067, 0.9138, 0.5674], ["O", 0.5717, 0.5311, 0.8008], ["O", 0.849, 0.4588, 0.719], ["O", 0.1586, 0.0183, 0.5631], ["O", 0.219, 0.755, 0.7446], ["Zr", 0.0596, 0.7119, 0.6202], ["O", 0.2519, 0.9769, 0.7234], ["Zr", 0.1855, 0.2792, 0.9169], ["Mg", 0.585, 0.4365, 0.8528], ["Mg", 0.6409, 0.5666, 0.5359], ["O", 0.7966, 0.18, 0.6806], ["Zr", 0.4968, 0.1989, 0.8678], ["O", 0.2019, 0.9426, 0.9356], ["O", 0.0528, 0.7343, 0.8846], ["O", 0.7194, 0.2114, 0.5841], ["Mg", 0.9569, 0.5755, 0.6948], ["O", 0.4233, 0.0531, 0.5589], ["O", 0.5203, 0.4727, 0.5013], ["Zr", 0.2751, 0.6073, 0.7031], ["O", 0.8939, 0.667, 0.6427], ["O", 0.055, 0.3568, 0.9489], ["Zr", 0.0535, 0.2671, 0.612], ["O", 0.0985, 0.4473, 0.738], ["O", 0.3228, 0.5587, 0.8395], ["O", 0.8191, 0.789, 0.4997], ["O", 0.814, 0.7362, 0.8929], ["O", 0.941, 0.7225, 0.7279], ["Mg", 0.2345, 0.8697, 0.6772], ["O", 0.0721, 0.5896, 0.8119], ["O", 0.2956, 0.5241, 0.7644], ["O", 0.5466, 0.568, 0.8902], ["O", 0.8717, 0.3563, 0.4769], ["O", 0.1072, 0.1564, 0.9689], ["O", 0.4499, 0.6629, 0.7292], ["Mg", 0.6167, 0.6096, 0.6226], ["O", 0.6626, 0.8918, 0.7398], ["O", 0.6033, 0.8283, 0.8952], ["O", 0.9857, 0.1955, 0.7514], ["O", 0.8015, 0.9316, 0.6554], ["Zr", 0.2019, 0.761, 0.9184], ["O", 0.9896, 0.2437, 0.5518], ["Mg", 0.943, 0.8099, 0.9257], ["O", 0.3608, 0.7037, 0.9055], ["Mg", 0.9605, 0.1124, 0.8905], ["Mg", 0.3342, 0.6494, 0.5916], ["O", 0.7033, 0.6756, 0.7327], ["O", 0.5698, 0.0154, 0.4947], ["O", 0.3251, 0.4407, 0.6879], ["Mg", 0.5458, 0.9887, 0.9298], ["O", 0.9632, 0.7967, 0.8078], ["O", 0.3364, 0.1705, 0.846], ["Zr", 0.1794, 0.4503, 0.8105], ["Zr", 0.424, 0.6196, 0.7912], ["Mg", 0.7458, 0.0281, 0.7096], ["O", 0.6199, 0.3878, 0.7305], ["O", 0.1187, 0.1601, 0.8784], ["Zr", 0.8583, 0.3175, 0.8473], ["Mg", 0.0572, 0.8842, 0.8461], ["O", 0.071, 0.7504, 0.9644], ["O", 0.705, 0.2147, 0.5032], ["Zr", 0.3622, 0.5158, 0.8972], ["O", 0.4307, 0.9944, 0.883], ["Zr", 0.6622, 0.6637, 0.9188], ["Mg", 0.9325, 0.8589, 0.6895], ["O", 0.1238, 0.1355, 0.4686], ["O", 0.2132, 0.405, 0.8758], ["Mg", 0.1707, 0.3875, 0.538]]}, "structure_after_r2scan": {"lattice_angstrom": [[11.592, 0.0, 0.0], [0.0, 11.592, 0.0], [0.0, 0.0, 32.139]], "sites_fractional": [["Ge", 0.02, 0.0231, 0.4459], ["Ge", 0.2321, 0.2362, 0.4542], ["Ge", 0.9851, 0.4527, 0.4569], ["Ge", 0.2357, 0.7895, 0.4579], ["Ge", 0.4717, 0.9551, 0.4571], ["Ge", 0.7507, 0.2695, 0.4535], ["Ge", 0.536, 0.5295, 0.453], ["Ge", 0.743, 0.7397, 0.4571], ["Ge", 0.1184, 0.3631, 0.4068], ["Sn", 0.3852, 0.123, 0.4115], ["Ge", 0.1302, 0.8881, 0.4028], ["Sn", 0.36, 0.6299, 0.4158], ["Ge", 0.6302, 0.3892, 0.4063], ["Sn", 0.8588, 0.1252, 0.4056], ["Ge", 0.6136, 0.8564, 0.4101], ["Sn", 0.8866, 0.6212, 0.4123], ["Ge", 0.9983, 0.2477, 0.3594], ["Ge", 0.255, 0.0057, 0.3594], ["Ge", 0.0066, 0.7543, 0.3617], ["Ge", 0.2425, 0.4941, 0.3636], ["Ge", 0.508, 0.2578, 0.3623], ["Ge", 0.7336, 0.9859, 0.3619], ["Ge", 0.4938, 0.7437, 0.3618], ["Ge", 0.7557, 0.5028, 0.3604], ["Ge", 0.125, 0.125, 0.3171], ["Ge", 0.375, 0.375, 0.3171], ["Ge", 0.125, 0.625, 0.3171], ["Ge", 0.375, 0.875, 0.3171], ["Ge", 0.625, 0.125, 0.3171], ["Ge", 0.875, 0.375, 0.3171], ["Ge", 0.625, 0.625, 0.3171], ["Ge", 0.875, 0.875, 0.3171], ["Ge", 0.0041, 0.9959, 0.2735], ["Ge", 0.2459, 0.2541, 0.2735], ["Ge", 0.0041, 0.4959, 0.2735], ["Ge", 0.2459, 0.7541, 0.2735], ["Ge", 0.5041, 0.9959, 0.2735], ["Ge", 0.7459, 0.2541, 0.2735], ["Ge", 0.5041, 0.4959, 0.2735], ["Ge", 0.7459, 0.7541, 0.2735], ["Ge", 0.125, 0.375, 0.2269], ["Sn", 0.375, 0.125, 0.2269], ["Ge", 0.125, 0.875, 0.2269], ["Sn", 0.375, 0.625, 0.2269], ["Ge", 0.625, 0.375, 0.2269], ["Sn", 0.875, 0.125, 0.2269], ["Ge", 0.625, 0.875, 0.2269], ["Sn", 0.875, 0.625, 0.2269], ["Ge", 0.0041, 0.2541, 0.1803], ["Ge", 0.2459, 0.9959, 0.1803], ["Ge", 0.0041, 0.7541, 0.1803], ["Ge", 0.2459, 0.4959, 0.1803], ["Ge", 0.5041, 0.2541, 0.1803], ["Ge", 0.7459, 0.9959, 0.1803], ["Ge", 0.5041, 0.7541, 0.1803], ["Ge", 0.7459, 0.4959, 0.1803], ["Ge", 0.125, 0.125, 0.1367], ["Ge", 0.375, 0.375, 0.1367], ["Ge", 0.125, 0.625, 0.1367], ["Ge", 0.375, 0.875, 0.1367], ["Ge", 0.625, 0.125, 0.1367], ["Ge", 0.875, 0.375, 0.1367], ["Ge", 0.625, 0.625, 0.1367], ["Ge", 0.875, 0.875, 0.1367], ["Ge", 0.0005, 0.0019, 0.0937], ["Ge", 0.2526, 0.2474, 0.0907], ["Ge", 0.0089, 0.495, 0.0934], ["Ge", 0.2397, 0.7587, 0.092], ["Ge", 0.5047, 0.9993, 0.0918], ["Ge", 0.7395, 0.2539, 0.0892], ["Ge", 0.4997, 0.5003, 0.0908], ["Ge", 0.7502, 0.7497, 0.0955], ["Ge", 0.1347, 0.3775, 0.047], ["Sn", 0.3729, 0.1146, 0.0374], ["Ge", 0.1413, 0.9078, 0.0483], ["Sn", 0.3738, 0.636, 0.0429], ["Ge", 0.6102, 0.3747, 0.0413], ["Sn", 0.8778, 0.1285, 0.0419], ["Ge", 0.6377, 0.8777, 0.0521], ["Sn", 0.8798, 0.6255, 0.0478], ["Ge", 0.0115, 0.2691, 0.9998], ["Ge", 0.2315, 0.0422, 0.9773], ["Ge", 0.0002, 0.7882, 0.0135], ["Ge", 0.2673, 0.4823, 0.9952], ["Ge", 0.4747, 0.2667, 0.9857], ["Ge", 0.7709, 0.9662, 0.9993], ["Ge", 0.5077, 0.7843, 0.0052], ["Ge", 0.7656, 0.4762, 0.0039], ["O", 0.6364, 0.0518, 0.8787], ["Mg", 0.9411, 0.3466, 0.7589], ["O", 0.0134, 0.3337, 0.8183], ["O", 0.697, 0.0941, 0.7612], ["O", 0.6425, 0.63, 0.4766], ["Zr", 0.8553, 0.5235, 0.5993], ["O", 0.4196, 0.7797, 0.5759], ["Zr", 0.7658, 0.8287, 0.5996], ["Mg", 0.1363, 0.6179, 0.5329], ["Zr", 0.5572, 0.7622, 0.708], ["O", 0.5431, 0.1992, 0.9423], ["O", 0.4536, 0.8966, 0.9753], ["Mg", 0.3604, 0.1749, 0.7869], ["O", 0.2692, 0.5174, 0.5527], ["O", 0.1615, 0.9894, 0.8131], ["O", 0.7219, 0.8818, 0.8162], ["Mg", 0.6436, 0.2461, 0.7737], ["O", 0.7546, 0.5141, 0.9497], ["Mg", 0.3866, 0.0375, 0.7128], ["Mg", 0.5923, 0.9776, 0.784], ["Mg", 0.445, 0.8306, 0.6338], ["Mg", 0.4654, 0.3298, 0.6982], ["O", 0.8846, 0.462, 0.8757], ["Mg", 0.3318, 0.1914, 0.56], ["O", 0.4405, 0.3512, 0.881], ["O", 0.604, 0.6931, 0.9763], ["O", 0.9993, 0.597, 0.5719], ["O", 0.4164, 0.0006, 0.7754], ["Zr", 0.592, 0.1003, 0.5454], ["O", 0.2131, 0.8428, 0.8672], ["Mg", 0.0577, 0.687, 0.7699], ["Mg", 0.7248, 0.3309, 0.684], ["O", 0.2268, 0.5453, 0.9468], ["O", 0.2108, 0.2696, 0.7828], ["Mg", 0.0441, 0.9614, 0.6069], ["O", 0.8617, 0.2281, 0.9102], ["O", 0.1267, 0.7545, 0.4948], ["O", 0.7549, 0.4335, 0.5564], ["O", 0.7144, 0.4624, 0.6381], ["O", 0.4667, 0.902, 0.6902], ["O", 0.9012, 0.1308, 0.8323], ["Zr", 0.7073, 0.499, 0.7602], ["Zr", 0.9224, 0.6181, 0.8492], ["O", 0.3059, 0.9336, 0.626], ["Mg", 0.7027, 0.1725, 0.9189], ["O", 0.3271, 0.7, 0.6568], ["Mg", 0.0632, 0.1053, 0.5265], ["Zr", 0.8041, 0.7755, 0.7674], ["Mg", 0.0732, 0.1678, 0.8052], ["O", 0.1155, 0.6018, 0.6702], ["O", 0.49, 0.2661, 0.5603], ["O", 0.9541, 0.3954, 0.6237], ["Zr", 0.6147, 0.3459, 0.5986], ["O", 0.9781, 0.9829, 0.4963], ["O", 0.9324, 0.8455, 0.5808], ["O", 0.523, 0.5039, 0.5848], ["O", 0.7101, 0.9989, 0.9501], ["O", 0.6852, 0.9745, 0.5796], ["O", 0.8806, 0.8607, 0.9836], ["O", 0.5663, 0.2888, 0.6523], ["Mg", 0.9617, 0.1497, 0.6916], ["Zr", 0.2047, 0.3164, 0.7188], ["Mg", 0.8877, 0.394, 0.9328], ["O", 0.8747, 0.9281, 0.7384], ["O", 0.1859, 0.7415, 0.5797], ["O", 0.7987, 0.6097, 0.8036], ["Zr", 0.7353, 0.9039, 0.8755], ["Mg", 0.9668, 0.8287, 0.5189], ["O", 0.7746, 0.3492, 0.7936], ["Mg", 0.8288, 0.2862, 0.5381], ["O", 0.9698, 0.103, 0.6269], ["O", 0.3588, 0.3719, 0.9662], ["O", 0.271, 0.278, 0.5058], ["Mg", 0.8601, 0.0697, 0.7766], ["O", 0.345, 0.8838, 0.4839], ["O", 0.0744, 0.4795, 0.4998], ["O", 0.7245, 0.6603, 0.5806], ["O", 0.297, 0.1295, 0.9328], ["O", 0.9144, 0.9286, 0.8883], ["Mg", 0.4128, 0.4282, 0.5439], ["O", 0.1068, 0.2383, 0.6759], ["Zr", 0.2763, 0.889, 0.778], ["Zr", 0.2554, 0.0154, 0.8783], ["O", 0.207, 0.2797, 0.5871], ["Mg", 0.7922, 0.0916, 0.6235], ["O", 0.6725, 0.2889, 0.8694], ["O", 0.0672, 0.8515, 0.6542], ["O", 0.3649, 0.2068, 0.7226], ["O", 0.5958, 0.7458, 0.6475], ["O", 0.5151, 0.2141, 0.8095], ["O", 0.4035, 0.7694, 0.8096], ["O", 0.8664, 0.3612, 0.9936], ["Mg", 0.4293, 0.8012, 0.8706], ["Zr", 0.3057, 0.9091, 0.5662], ["O", 0.5586, 0.5132, 0.8022], ["O", 0.8368, 0.4403, 0.7202], ["O", 0.1541, 0.0078, 0.5626], ["O", 0.2123, 0.7294, 0.7495], ["Zr", 0.059, 0.697, 0.6207], ["O", 0.2423, 0.9536, 0.7231], ["Zr", 0.1762, 0.2558, 0.9185], ["Mg", 0.5784, 0.4241, 0.8551], ["Mg", 0.6423, 0.5573, 0.5358], ["O", 0.7904, 0.1622, 0.6801], ["Zr", 0.4897, 0.186, 0.8692], ["O", 0.2011, 0.9276, 0.9403], ["O", 0.0407, 0.7138, 0.887], ["O", 0.7178, 0.2038, 0.5831], ["Mg", 0.9583, 0.5483, 0.6967], ["O", 0.4211, 0.0467, 0.5574], ["O", 0.5206, 0.4652, 0.5013], ["Zr", 0.2693, 0.5948, 0.7038], ["O", 0.8938, 0.6552, 0.6434], ["O", 0.0482, 0.3388, 0.95], ["Zr", 0.0532, 0.2578, 0.6129], ["O", 0.0803, 0.4319, 0.7352], ["O", 0.3117, 0.5421, 0.8413], ["O", 0.8122, 0.7845, 0.5016], ["O", 0.8035, 0.7193, 0.8941], ["O", 0.9328, 0.6995, 0.729], ["Mg", 0.2312, 0.8584, 0.6736], ["O", 0.0602, 0.5665, 0.8141], ["O", 0.2828, 0.4993, 0.7657], ["O", 0.5373, 0.5519, 0.8937], ["O", 0.8709, 0.3551, 0.476], ["O", 0.114, 0.1472, 0.9751], ["O", 0.4383, 0.6444, 0.7301], ["Mg", 0.6158, 0.5973, 0.6232], ["O", 0.6553, 0.8719, 0.7399], ["O", 0.5942, 0.811, 0.8969], ["O", 0.975, 0.1768, 0.7512], ["O", 0.7975, 0.9137, 0.6536], ["Zr", 0.1917, 0.7465, 0.9207], ["O", 0.9923, 0.2429, 0.5512], ["Mg", 0.9319, 0.7922, 0.9274], ["O", 0.3496, 0.6877, 0.9072], ["Mg", 0.9472, 0.0929, 0.8901], ["Mg", 0.3288, 0.6433, 0.591], ["O", 0.6913, 0.6565, 0.7334], ["O", 0.5695, 0.0092, 0.4936], ["O", 0.3164, 0.4274, 0.6887], ["Mg", 0.5393, 0.9645, 0.9298], ["O", 0.9527, 0.7757, 0.8092], ["O", 0.3269, 0.153, 0.8486], ["Zr", 0.1704, 0.4303, 0.814], ["Zr", 0.4098, 0.5999, 0.792], ["Mg", 0.7386, 0.0078, 0.7083], ["O", 0.6091, 0.3686, 0.7313], ["O", 0.107, 0.1365, 0.8822], ["Zr", 0.848, 0.2991, 0.8481], ["Mg", 0.0461, 0.8648, 0.8472], ["O", 0.0612, 0.7375, 0.9663], ["O", 0.7048, 0.2109, 0.5016], ["Zr", 0.3533, 0.4997, 0.899], ["O", 0.4196, 0.9702, 0.8849], ["Zr", 0.6546, 0.6481, 0.9214], ["Mg", 0.9249, 0.8337, 0.6886], ["O", 0.1208, 0.1316, 0.4681], ["O", 0.2046, 0.3848, 0.8782], ["Mg", 0.1637, 0.3798, 0.538]]}, "definitions": "The barrier for holes is the channel's valence edge less the insulator's, and that for electrons is the insulator's conduction edge less the channel's. By our own rule, the glass's valence edge passes over one filled level for every 20 anions, which in oxides usually puts it 0.2 to 0.7 eV under the highest, and with nitrogen can put it further. Its conduction edge passes over up to as many empty levels that are spread over fewer than ten atoms.", "notes_on_the_results": {"caveats": ["The channel has next to no gap in this calculation, and any that the real one has would lower the barrier for electrons."]}, "run_times": ["r²SCAN and HSE06 on the channel's crystal in our DFT code (8 atoms): 55 s on 16 vCPUs (Intel Xeon).", "melt, quench and vibrations of the glass with PET-MAD, 6 runs (113 atoms): 1,947 to 2,046 s each on 4 vCPUs (AMD EPYC).", "r²SCAN relaxation of the glass in our DFT code, 6 runs (113 atoms): 136 to 338 s each on 16 vCPUs (AMD EPYC, Intel Xeon).", "levels of the glass in our DFT code, once with HSE06 and twice with dielectric-dependent PBE0, 6 runs (113 atoms): 216 to 600 s each on 16 vCPUs (AMD EPYC, Intel Xeon).", "melt and quench of the insulator on the channel with PET-MAD, 10 runs (248 atoms): 419 to 1,731 s each on 16 vCPUs (AMD EPYC, Intel Xeon).", "r²SCAN relaxation of the stack in our DFT code, 10 runs (248 atoms): 406 to 639 s each on 16 vCPUs (Intel Xeon)."]}